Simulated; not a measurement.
{"formula": "In7AlSb8", "space_group": "F-43m", "property": "core-level binding energy in X-ray photoemission", "of": {"line": "In 3d5/2"}, "method": {"name": "HSE06 without the valence electrons' spin–orbit coupling, with a core electron taken out of one atom in a supercell of 64 atoms, and the valence electrons relaxed (ΔSCF)", "program": "dft", "known_error": "In our tests without moments, this calculation in HSE06 put 15 measured lines of elements past Ti too low by 0.4 to 2.8 eV, so only differences between one element's crystals should be set against measurements."}, "notes": ["The hole leaves the supercell charged. The DFT code adds 0.11 eV for its periodic images, with the electrons' permittivity of 14.4 that it gives in r²SCAN.", "Counted from the valence band's top, an energy tells as much of that top as of the atom's charge, and a spectrum that is counted from the Fermi level would lie higher.", "If the valence band's top is mainly of the p states of Sb, spin–orbit coupling would raise it, and the energy with it, by tenths of an eV.", "The sites of In are numbered as the structure lists them, and a value without a site is the mean over its atoms.", "The energies are the calculation's own, with no measured line to set their scale. In the supercell, the DFT code's search for a lower state of the electrons was off. Satellites, vibrations and surfaces are left out.", "The remaining notes are on the crystal's structure and ground state.", "The ground state's two gaps alone don't show whether spin–orbit coupling has inverted the bands.", "With spin–orbit coupling a gap in r²SCAN+rVV10 is usually too narrow, unless the bands are inverted, so it needn't be nearer the real one than the gap without."], "caution": "The crystal's structure or ground state is in some doubt; see the notes after the results.", "structure": {"cell": {"a": 12.947}, "sites": [["In", "4a", 0, 0, 0], ["In", "24g", 0.0008, 0.25, 0.25], ["Al", "4b", 0.5, 0.5, 0.5], ["Sb", "16e", 0.3792, 0.3792, 0.3792], ["Sb", "16e", 0.875, 0.875, 0.875]], "relaxed_in": "r²SCAN+rVV10", "starting_structure": "an ordered model of a disordered alloy, made by putting other elements into a structure from the Materials Project or the Crystallography Open Database and relaxing it with the learned potential PET-OMat"}, "values": {"binding_energy_from_the_valence_band_top_eV": 441.47, "binding_energy_from_the_valence_band_top_by_site_eV": {"In1": 441.42, "In2": 441.48}, "counted_from": "the valence band's top"}, "ground_state": {"method": "r²SCAN+rVV10", "program": "dft", "energy_above_hull_meV_per_atom": 5, "magnetic_order": "none"}, "notes_on_the_results": {"notes": ["The same calculation in plain r²SCAN gives a mean of 443.98 eV. Part of that difference is the core's own, and alike in all of the element's crystals.", "The remaining notes are on the crystal's structure and ground state.", "In r²SCAN+rVV10, a gap as narrow as this crystal's is often half the real one, or less."]}, "run_times": {"this_property": ["HSE06 single point (16 atoms, 16 k-points): 28 s on 16 vCPUs (AMD EPYC).", "r²SCAN DFPT permittivity and Born charges with their ground state (16 atoms, 4×4×4 k-mesh, 7×7×7 k-mesh for the density and further k-points of its own for the field's response): 1.7 min on 16 vCPUs (AMD EPYC).", "pydefect, image-charge correction: 2 s on 4 vCPUs (Intel Xeon).", "HSE06 ΔSCF core-level binding energy from a ground state and a spin-polarised core-hole run, 2 runs (64 atoms, 4 k-points): 39 min to 2.1 h each on 32 vCPUs (Intel Xeon).", "r²SCAN+rVV10 single point (16 atoms, 16 k-points): 12 s on 4 vCPUs (AMD EPYC).", "r²SCAN single point (16 atoms, 16 k-points): 10 s on 4 vCPUs (AMD EPYC).", "r²SCAN ΔSCF core-level binding energy from a ground state and a spin-polarised core-hole run, 2 runs (64 atoms, 4 k-points): 88 to 95 s each on 16 vCPUs (AMD EPYC).", "Together these used 90 vCPU-hours."]}}